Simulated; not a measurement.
{"formula": "Y2Al", "space_group": "Cmcm", "property": "Bader charges", "method": {"name": "r²SCAN, with Bader's analysis of the density", "program": "our DFT code", "known_error": "In our tests on over 100 crystals, our DFT code's and VASP's mean charges of an element differed by 0.01 e in the median, and by about 0.3 e at most, in perchlorates, where our DFT code's match a calculation with all the electrons."}, "notes": ["A Bader charge is not an oxidation state: in a salt it's usually smaller, and in an alloy it also counts how the atoms share the space.", "Our own script averages the atoms' charges, and gives any maximum of the density on a bond between two like atoms of a non-metal or metalloid to those atoms.", "Electrons between the atoms, as in an electride, count as an atom's unless the density has a maximum there."], "caution": "Some of these results are doubtful; see the notes after them.", "values": {"mean_charges_e": {"Y": null, "Al": -1.76}, "mean_basin_volumes_Å3": {"Y": 21.6, "Al": 34.5}, "electrons_outside_the_atoms_per_formula_unit": null}, "structure": {"cell": {"a": 3.754, "b": 16.453, "c": 5.173}, "sites": [["Y", "4c", 0, 0.0778, 0.25], ["Y", "4c", 0, 0.7748, 0.25], ["Al", "4c", 0, 0.4233, 0.25]], "relaxed_in": "r²SCAN", "starting_structure": "a calculated one from the Alexandria database"}, "ground_state": {"method": "r²SCAN", "program": "our DFT code", "energy_above_hull_meV_per_atom": 47, "magnetic_order": "none"}, "notes_on_the_results": {"notes": ["The density has maxima away from the nuclei, whose 0.26 electrons per formula unit belong to no atom.", "Some are so faint that a small change of the density could remove them. Y has +1.01 e with them and about +0.88 without, so its charge is not settled.", "The basins leave out 3% of the cell, where the density is under 0.001 electrons per bohr³ or belongs to no atom.", "The remaining notes are on the crystal's structure and ground state.", "The crystal lies 47 meV per atom above another structure of this formula, one from the Materials Project in space group Pnma."]}, "run_times": {"this_property": ["Our DFT code, r²SCAN single point with Bader charges (6 atoms, 560 k-points): 33 s on 4 vCPUs (Intel Xeon)."]}}